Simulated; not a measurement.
{"formula": "TaNi3", "space_group": "P2_1/m", "property": "relaxed structure and ground state", "method": {"name": "r²SCAN-L", "program": "VASP 6.6.1", "in_general": "The crystal is relaxed with density functional theory in VASP, a plane-wave PAW code, using r²SCAN-L, a meta-GGA functional that takes the density's Laplacian in place of the orbitals' kinetic energy, with spin. DFT starts from a learned potential's guess (PET-MAD or PET-OMat) where that lies near the starting structure, and from the starting structure too where the guess goes far. A few collinear magnetic orders are tried wherever a moment survives, and the relaxation keeps the starting symmetry unless such an order lowers it. All this is at 0 K, for perfectly ordered crystals, without zero-point energy, spin–orbit coupling, a Hubbard U or long-range dispersion forces. VASP gives the energies, forces and stresses, and our own optimiser moves the atoms and the cell, with the stress corrected for the finite cutoff. With moments it converges badly in VASP at these settings. In our tests on 16 small magnets a tenth of its runs failed, and only four crystals had a result after four or more hours on 16 CPUs. Four elements that it doesn't take here converged in it to energies that seem too low by over 0.1 eV per atom, and a compound could do the same.", "caveats": ["In our tests this functional took one or more elements, which it isn't run on, to energies that seem too low by over 0.1 eV per atom. A compound could do the same."]}, "structure": {"cell": {"a": 4.53, "b": 5.111, "c": 8.619, "beta": 100.82}, "sites": [["Ta", "2e", 0.1119, 0.25, 0.378], ["Ta", "2e", 0.2904, 0.25, 0.8726], ["Ni", "2e", 0.7009, 0.25, 0.1266], ["Ni", "2e", 0.8678, 0.25, 0.6242], ["Ni", "4f", 0.2046, 0.0012, 0.1232], ["Ni", "4f", 0.3866, 0.5023, 0.6266]], "relaxed_in": "r²SCAN-L", "starting_structure": "a calculated one from the Materials Project", "before_relaxation": {"space_group": "P2_1/m", "cell": {"a": 4.5, "b": 5.078, "c": 8.564, "beta": 100.88}, "sites": [["Ta", "2e", 0.1125, 0.25, 0.3782], ["Ta", "2e", 0.2895, 0.25, 0.8725], ["Ni", "2e", 0.7021, 0.25, 0.1266], ["Ni", "2e", 0.8658, 0.25, 0.6238], ["Ni", "4f", 0.2058, 0.0013, 0.1232], ["Ni", "4f", 0.3859, 0.5026, 0.6267]]}}, "values": {"volume_Å3_per_atom": 12.25, "density_g_per_cm3": 12.1, "formation_energy_eV_per_atom": -0.335, "band_gap_eV": 0.0, "magnetic_order": "none"}, "notes_on_the_results": {"notes": ["Relaxed TaNi₃: space group P2_1/m, 16 atoms in the primitive cell, 12.25 Å³ per atom, 12.10 g/cm³", "Neighbours: Ta1 has 12 Ni at 2.56 to 2.64 Å [anticuboctahedron]. Ta2 has 12 Ni at 2.56 to 2.62 Å [cuboctahedron]. Ni1 has 4 Ta (2 at 2.56, 1 at 2.58 and 1 at 2.59 Å) and 8 Ni at 2.57 to 2.62 Å [cuboctahedron]. Ni2 has 8 Ni at 2.54 to 2.68 Å and 4 Ta (2 at 2.56, 1 at 2.57 and 1 at 2.59 Å) [anticuboctahedron]. Ni3 has 8 Ni at 2.54 to 2.62 Å and 4 Ta at 2.59 to 2.64 Å [cuboctahedron]. Ni4 has 8 Ni at 2.53 to 2.68 Å and 4 Ta (1 at 2.58, 1 at 2.59 and 2 at 2.61 Å) [anticuboctahedron]. The shortest Ta–Ta distance is 3.58 Å.", "Formation energy: −0.335 eV per atom, from bcc Ta (space group Im-3m) and ferromagnetic fcc Ni (space group Fm-3m).", "Magnetism: no moments. No lower state came from starting with parallel or opposed spins.", "Band gap (r²SCAN-L): none, so it is a metal. The density of states at the Fermi level, averaged over about 0.1 eV, is 0.48 per eV per atom."]}, "run_times": {"this_calculation": ["VASP, r²SCAN-L single point, 13 runs (16 atoms): from 5.6 min (108 k-points, light settings) to 2.1 h (108 k-points, spin-polarised, light settings) on 16 vCPUs, summing to 11 h.", "The learned potential PET-OMat, finite-difference Hessian to precondition DFT's relaxation (16 atoms): 11 s on 4 vCPUs (AMD EPYC).", "VASP, r²SCAN-L relaxation (16 atoms, 108 k-points, 3 steps): 20 min on 32 vCPUs (AMD EPYC).", "VASP, r²SCAN-L single point, with its SCF unconverged (16 atoms, 108 k-points, spin-polarised, light settings): 83 min on 16 vCPUs (Intel Xeon).", "VASP, check of an input that wasn't run, unfinished: 2 s on 16 vCPUs (AMD EPYC).", "VASP, r²SCAN-L single point with band energies (16 atoms, 240 k-points, bands at 184 k-points): 18 min on 32 vCPUs (Intel Xeon).", "Together these used 214 vCPU-hours."]}}